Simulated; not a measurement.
{"material": "amorphous B₀.₉Ti₀.₁O₁.₅₅ on GaP", "family": "amorphous insulators on silicon, germanium and other cubic channels", "design": {"channel": "GaP", "host": "B", "guest": "Ti", "share": 0.1, "nitrogen": 0}, "what": "one periodic stack of amorphous B₀.₉Ti₀.₁O₁.₅₅ and GaP(001), with two interfaces", "formula": "Ga48Ti6B52O102P40", "method": "A stack is periodic, with two abrupt interfaces on GaP(001), and has no native oxide, interlayer, hydrogen or fixed charge. Both of the channel's faces end in Ga. The insulator has just enough extra anions to take the electrons of the faces' cut bonds. The insulator was melted and quenched between the faces by the learned potential PET-MAD, with every mass set to 25 u, under restraints that keep the channel whole, its back bonds free of anions, the anions apart and the film unpolarised. Then r²SCAN relaxed it for up to about eight steps at one k-point, with the channel's inner planes held, and lined up the two sides by the potentials at their atoms. The insulator's edges are medians over 6 cells of the glass alone, which PET-MAD quenched and r²SCAN relaxed. They are from PBE0 with 1/ε∞ of exact exchange, in one snapshot of PET-MAD's zero-point and 300 K vibrations. The channel's edges are HSE06's at r²SCAN's lattice, with the valence edge raised as spin–orbit coupling raises r²SCAN's. The code is our DFT code, but for the channel's lattice and spin–orbit shift and the glass's ε∞, which are VASP's.", "check_against_measurements": {"summary": "This method failed its check, against internal photoemission from one group on 12 channels and photoemission from seven groups on silicon. Between channels, a change in the insulator's conduction edge over the channel's valence edge was 0.68 eV off (root mean square), where 0.5 was allowed and predicting no change gives 0.70. A change of insulator was 0.69 eV off for electrons, against 0.64, and 0.87 for holes, against 0.92. Without silica, both were about twice as far off as predicting no change. Against internal photoemission, the conduction edges of insulators other than silica lay 0.5 eV too low on silicon, on average, and 0.5 eV too high on germanium. Barriers for holes were 0.7 eV too high on average, and Al₂O₃'s and HfO₂'s on silicon 0.9 to 2.3 eV too high. Nine of the alloy channels weren't compared, SiGe among them. The channel's gap, which the barrier for electrons subtracts, is unchecked, as are the density, the permittivity and the bonds.", "properties": {}}, "caveats": ["The potential feels no long-range field, and it sets where the ions near the interface end up, and so the interface's dipole. Melting eight pairs again in r²SCAN moved their mean barriers by up to 0.7 eV, and the standard errors leave that out.", "A stack has a gap if r²SCAN gives it over 0.3 eV at its one k-point. The others are averaged in, and the mean is unsound if they are the majority.", "By our own rule, a cell is partly crystallised if its cations' strongest Bragg peak is over half a perfect crystal's. Glassy ones have 0.15 to 0.4 of it, and some lie between.", "The hybrid's gaps of these glasses can miss those of real films by about 2 eV either way. Silica's is 9.9 eV against a measured 8.9 (Afanas'ev and Stesmans, 2000)."], "this_stack": {"electron_barrier_ev": 2.039, "hole_barrier_ev": 4.395, "r2scan_gap_at_one_k_point_ev": 1.482}, "mean_of_all_stacks": {"electron_barrier_ev": 2.242, "hole_barrier_ev": 4.193, "percent_with_a_gap": 90.0}, "partly_crystallised": false, "strongest_bragg_peak_of_the_cations": 0.163, "mean_atom_of_the_channel_faces": {"bonds_to_insulator_anions": 1.812, "bonds_to_insulator_cations": 0.062, "bonds_along_the_face": 0.0, "share_with_under_four_bonds": 0.188}, "largest_force_left_ev_angstrom": 0.056, "quench_ps": 13.8, "structure_from_learned_potential": {"lattice_angstrom": [[10.9, 0.0, 0.0], [0.0, 10.9, 0.0], [0.0, 0.0, 35.199]], "sites_fractional": [["Ga", 0.035, 0.0263, 0.381], ["Ga", 0.2336, 0.24, 0.383], ["Ga", 0.0023, 0.5019, 0.381], ["Ga", 0.2235, 0.7305, 0.3951], ["Ga", 0.5265, 0.0311, 0.3764], ["Ga", 0.7367, 0.2268, 0.3902], ["Ga", 0.5285, 0.5239, 0.388], ["Ga", 0.7582, 0.7475, 0.3806], ["P", 0.1202, 0.3708, 0.3449], ["P", 0.369, 0.123, 0.3452], ["P", 0.128, 0.8648, 0.3496], ["P", 0.3741, 0.6293, 0.3539], ["P", 0.6311, 0.376, 0.351], ["P", 0.8735, 0.122, 0.3491], ["P", 0.6238, 0.871, 0.3466], ["P", 0.8786, 0.625, 0.343], ["Ga", 0.9946, 0.247, 0.3086], ["Ga", 0.2481, 0.9925, 0.309], ["Ga", 0.002, 0.7536, 0.308], ["Ga", 0.2529, 0.501, 0.3111], ["Ga", 0.501, 0.2553, 0.3103], ["Ga", 0.7523, 0.9992, 0.309], ["Ga", 0.4936, 0.7467, 0.3101], ["Ga", 0.749, 0.4968, 0.3089], ["P", 0.125, 0.125, 0.271], ["P", 0.375, 0.375, 0.271], ["P", 0.125, 0.625, 0.271], ["P", 0.375, 0.875, 0.271], ["P", 0.625, 0.125, 0.271], ["P", 0.875, 0.375, 0.271], ["P", 0.625, 0.625, 0.271], ["P", 0.875, 0.875, 0.271], ["Ga", 0.0, 0.0, 0.2323], ["Ga", 0.25, 0.25, 0.2323], ["Ga", 0.0, 0.5, 0.2323], ["Ga", 0.25, 0.75, 0.2323], ["Ga", 0.5, 0.0, 0.2323], ["Ga", 0.75, 0.25, 0.2323], ["Ga", 0.5, 0.5, 0.2323], ["Ga", 0.75, 0.75, 0.2323], ["P", 0.125, 0.375, 0.1935], ["P", 0.375, 0.125, 0.1935], ["P", 0.125, 0.875, 0.1935], ["P", 0.375, 0.625, 0.1935], ["P", 0.625, 0.375, 0.1935], ["P", 0.875, 0.125, 0.1935], ["P", 0.625, 0.875, 0.1935], ["P", 0.875, 0.625, 0.1935], ["Ga", 0.0, 0.25, 0.1548], ["Ga", 0.25, 0.0, 0.1548], ["Ga", 0.0, 0.75, 0.1548], ["Ga", 0.25, 0.5, 0.1548], ["Ga", 0.5, 0.25, 0.1548], ["Ga", 0.75, 0.0, 0.1548], ["Ga", 0.5, 0.75, 0.1548], ["Ga", 0.75, 0.5, 0.1548], ["P", 0.125, 0.125, 0.1161], ["P", 0.375, 0.375, 0.1161], ["P", 0.125, 0.625, 0.1161], ["P", 0.375, 0.875, 0.1161], ["P", 0.625, 0.125, 0.1161], ["P", 0.875, 0.375, 0.1161], ["P", 0.625, 0.625, 0.1161], ["P", 0.875, 0.875, 0.1161], ["Ga", 0.0049, 0.9959, 0.0774], ["Ga", 0.2549, 0.2455, 0.0761], ["Ga", 0.0007, 0.5011, 0.077], ["Ga", 0.2528, 0.7469, 0.0776], ["Ga", 0.4983, 0.9994, 0.0759], ["Ga", 0.7506, 0.2516, 0.077], ["Ga", 0.5046, 0.4962, 0.0761], ["Ga", 0.7516, 0.748, 0.0764], ["P", 0.127, 0.372, 0.0384], ["P", 0.3781, 0.1251, 0.0354], ["P", 0.1296, 0.8721, 0.0398], ["P", 0.3844, 0.6288, 0.0384], ["P", 0.6308, 0.3741, 0.0369], ["P", 0.8831, 0.1241, 0.0381], ["P", 0.6219, 0.8657, 0.0367], ["P", 0.8774, 0.6254, 0.038], ["Ga", 0.9804, 0.2722, 0.9992], ["Ga", 0.2714, 0.9744, 0.9994], ["Ga", 0.0062, 0.7491, 0.0006], ["Ga", 0.2422, 0.5171, 0.0053], ["Ga", 0.5246, 0.2341, 0.997], ["Ga", 0.7195, 0.0286, 0.0089], ["Ga", 0.4835, 0.7627, 0.9922], ["Ga", 0.7749, 0.4825, 0.998], ["O", 0.2925, 0.0731, 0.6398], ["O", 0.8846, 0.5513, 0.7943], ["O", 0.4802, 0.4628, 0.4387], ["B", 0.7503, 0.391, 0.507], ["O", 0.1427, 0.2188, 0.8498], ["O", 0.247, 0.8736, 0.6984], ["O", 0.2025, 0.2386, 0.4881], ["B", 0.4051, 0.3531, 0.4343], ["O", 0.635, 0.3408, 0.5041], ["B", 0.6354, 0.4468, 0.8849], ["O", 0.0705, 0.4507, 0.7601], ["O", 0.1531, 0.6068, 0.4756], ["O", 0.813, 0.2994, 0.6655], ["Ti", 0.9746, 0.4064, 0.5472], ["B", 0.7048, 0.5815, 0.6644], ["B", 0.0664, 0.0668, 0.948], ["O", 0.856, 0.015, 0.7002], ["O", 0.755, 0.4046, 0.8821], ["B", 0.0679, 0.3859, 0.7268], ["O", 0.0165, 0.5569, 0.5611], ["O", 0.1626, 0.0097, 0.9613], ["B", 0.4314, 0.3719, 0.8658], ["O", 0.5026, 0.8147, 0.6997], ["B", 0.6192, 0.7745, 0.6948], ["B", 0.1361, 0.341, 0.4794], ["Ti", 0.4383, 0.4144, 0.5492], ["O", 0.8848, 0.3796, 0.9766], ["B", 0.1666, 0.967, 0.7017], ["B", 0.26, 0.4527, 0.8254], ["O", 0.6503, 0.0435, 0.7184], ["O", 0.4017, 0.2701, 0.4621], ["O", 0.0301, 0.8665, 0.829], ["O", 0.1906, 0.0605, 0.7284], ["O", 0.3516, 0.0821, 0.4903], ["B", 0.2887, 0.0017, 0.5147], ["O", 0.5561, 0.459, 0.5817], ["O", 0.0404, 0.3705, 0.5017], ["B", 0.1493, 0.269, 0.9333], ["B", 0.2393, 0.3788, 0.6031], ["B", 0.8176, 0.0738, 0.5888], ["O", 0.5347, 0.6855, 0.9501], ["O", 0.2563, 0.5067, 0.9527], ["B", 0.6454, 0.0363, 0.5496], ["B", 0.8738, 0.4246, 0.8797], ["O", 0.7984, 0.3167, 0.8082], ["O", 0.0974, 0.9182, 0.7671], ["Ti", 0.35, 0.7469, 0.702], ["O", 0.2334, 0.8023, 0.4396], ["B", 0.7618, 0.2474, 0.6337], ["B", 0.0868, 0.663, 0.5656], ["O", 0.2653, 0.2578, 0.6079], ["Ti", 0.1523, 0.6026, 0.6449], ["O", 0.2622, 0.2554, 0.948], ["B", 0.9124, 0.5971, 0.692], ["O", 0.1427, 0.4373, 0.8412], ["B", 0.5018, 0.5247, 0.4746], ["O", 0.6424, 0.5114, 0.6392], ["O", 0.7336, 0.9947, 0.5733], ["O", 0.1994, 0.9316, 0.5011], ["B", 0.3706, 0.3082, 0.9339], ["O", 0.0542, 0.1995, 0.9517], ["O", 0.6671, 0.145, 0.5303], ["B", 0.8368, 0.5275, 0.7583], ["B", 0.4168, 0.0907, 0.6346], ["O", 0.1753, 0.4463, 0.6286], ["Ti", 0.0502, 0.5604, 0.7989], ["O", 0.8747, 0.6013, 0.7295], ["B", 0.9612, 0.8847, 0.9275], ["O", 0.9887, 0.1708, 0.6791], ["B", 0.1526, 0.0306, 0.7638], ["B", 0.8719, 0.7861, 0.4481], ["B", 0.2175, 0.1478, 0.6192], ["O", 0.3239, 0.0003, 0.5527], ["O", 0.4716, 0.0493, 0.6023], ["O", 0.0224, 0.2865, 0.5803], ["O", 0.0286, 0.6634, 0.8539], ["O", 0.8298, 0.5838, 0.663], ["O", 0.1327, 0.1294, 0.4058], ["O", 0.9373, 0.5179, 0.8954], ["O", 0.8069, 0.2825, 0.4327], ["O", 0.7703, 0.7224, 0.4628], ["O", 0.9753, 0.0117, 0.9276], ["B", 0.3118, 0.5434, 0.7609], ["O", 0.4901, 0.145, 0.6612], ["B", 0.1456, 0.5364, 0.4457], ["O", 0.8098, 0.3916, 0.5407], ["O", 0.429, 0.4997, 0.5038], ["O", 0.8958, 0.4784, 0.4186], ["O", 0.366, 0.3974, 0.8329], ["O", 0.3306, 0.6535, 0.7455], ["O", 0.1725, 0.1058, 0.7941], ["B", 0.6164, 0.5998, 0.9391], ["O", 0.8618, 0.8322, 0.4117], ["O", 0.0746, 0.7132, 0.7816], ["O", 0.1067, 0.1052, 0.6076], ["B", 0.9664, 0.0501, 0.6868], ["O", 0.947, 0.3387, 0.8572], ["O", 0.4765, 0.2535, 0.5403], ["O", 0.1224, 0.6881, 0.6026], ["O", 0.1179, 0.6328, 0.9813], ["O", 0.757, 0.4309, 0.7525], ["O", 0.7327, 0.2116, 0.7537], ["O", 0.3728, 0.871, 0.9765], ["O", 0.341, 0.4351, 0.7434], ["Ti", 0.1346, 0.7822, 0.4852], ["O", 0.1164, 0.3426, 0.9042], ["B", 0.9191, 0.2731, 0.6848], ["O", 0.0333, 0.6065, 0.6826], ["O", 0.5947, 0.5473, 0.9031], ["B", 0.1644, 0.5872, 0.9473], ["B", 0.8365, 0.3994, 0.4419], ["B", 0.9037, 0.2794, 0.8235], ["B", 0.1031, 0.329, 0.8655], ["B", 0.6307, 0.4273, 0.6116], ["O", 0.0594, 0.9668, 0.6822], ["O", 0.3013, 0.6486, 0.6641], ["B", 0.3169, 0.1947, 0.4799], ["O", 0.5488, 0.2348, 0.72], ["O", 0.6353, 0.6517, 0.688], ["O", 0.6515, 0.6403, 0.4105], ["O", 0.6176, 0.1219, 0.4058], ["O", 0.1293, 0.5846, 0.4079], ["B", 0.2942, 0.3597, 0.7158], ["O", 0.4702, 0.3185, 0.9555], ["O", 0.8001, 0.4485, 0.4762], ["B", 0.068, 0.8321, 0.7931], ["O", 0.9793, 0.1983, 0.8058], ["O", 0.1167, 0.7351, 0.5366], ["O", 0.9385, 0.8202, 0.9589], ["O", 0.2903, 0.4333, 0.5712], ["B", 0.7593, 0.32, 0.7709], ["O", 0.6337, 0.1221, 0.9782], ["O", 0.6797, 0.3115, 0.6119], ["O", 0.1218, 0.6242, 0.9125], ["O", 0.5894, 0.6127, 0.4751], ["O", 0.3657, 0.3358, 0.896], ["B", 0.4401, 0.0092, 0.5664], ["O", 0.16, 0.4089, 0.4469], ["O", 0.2554, 0.542, 0.7974], ["B", 0.6742, 0.6569, 0.45], ["O", 0.5552, 0.3797, 0.8632], ["B", 0.0196, 0.1635, 0.5868], ["O", 0.9567, 0.3594, 0.7106], ["B", 0.0983, 0.1713, 0.8171], ["B", 0.0293, 0.5978, 0.889], ["B", 0.7412, 0.9697, 0.7047], ["O", 0.7196, 0.8503, 0.6949], ["B", 0.0073, 0.7908, 0.8588], ["O", 0.3576, 0.3453, 0.3995], ["B", 0.4658, 0.2215, 0.6913], ["O", 0.793, 0.1317, 0.6228], ["O", 0.7163, 0.5644, 0.9582], ["B", 0.5921, 0.2422, 0.5253], ["O", 0.927, 0.0915, 0.5718], ["O", 0.3634, 0.2922, 0.6914], ["B", 0.6457, 0.163, 0.73], ["O", 0.1712, 0.3493, 0.7089], ["O", 0.537, 0.9763, 0.5437], ["O", 0.9614, 0.8276, 0.8922], ["O", 0.9744, 0.8032, 0.4685]]}, "structure_after_r2scan": {"lattice_angstrom": [[10.9, 0.0, 0.0], [0.0, 10.9, 0.0], [0.0, 0.0, 35.199]], "sites_fractional": [["Ga", 0.0375, 0.0355, 0.3814], ["Ga", 0.2387, 0.2419, 0.383], ["Ga", 0.0036, 0.5075, 0.3833], ["Ga", 0.2224, 0.7425, 0.3956], ["Ga", 0.5321, 0.0356, 0.3783], ["Ga", 0.7395, 0.2314, 0.3903], ["Ga", 0.5218, 0.5248, 0.3899], ["Ga", 0.755, 0.746, 0.3824], ["P", 0.1198, 0.3741, 0.3466], ["P", 0.3726, 0.1228, 0.3459], ["P", 0.1255, 0.8705, 0.3498], ["P", 0.373, 0.6342, 0.3548], ["P", 0.6287, 0.3791, 0.3523], ["P", 0.8737, 0.1243, 0.349], ["P", 0.6247, 0.8728, 0.3478], ["P", 0.8773, 0.6256, 0.3443], ["Ga", 0.9966, 0.2492, 0.3089], ["Ga", 0.2495, 0.9942, 0.3091], ["Ga", 0.0013, 0.7536, 0.3084], ["Ga", 0.253, 0.5026, 0.3116], ["Ga", 0.502, 0.2558, 0.3105], ["Ga", 0.7529, 0.9992, 0.3093], ["Ga", 0.4948, 0.7481, 0.3105], ["Ga", 0.7487, 0.4971, 0.3093], ["P", 0.125, 0.125, 0.271], ["P", 0.375, 0.375, 0.271], ["P", 0.125, 0.625, 0.271], ["P", 0.375, 0.875, 0.271], ["P", 0.625, 0.125, 0.271], ["P", 0.875, 0.375, 0.271], ["P", 0.625, 0.625, 0.271], ["P", 0.875, 0.875, 0.271], ["Ga", 0.0, 0.0, 0.2323], ["Ga", 0.25, 0.25, 0.2323], ["Ga", 0.0, 0.5, 0.2323], ["Ga", 0.25, 0.75, 0.2323], ["Ga", 0.5, 0.0, 0.2323], ["Ga", 0.75, 0.25, 0.2323], ["Ga", 0.5, 0.5, 0.2323], ["Ga", 0.75, 0.75, 0.2323], ["P", 0.125, 0.375, 0.1935], ["P", 0.375, 0.125, 0.1935], ["P", 0.125, 0.875, 0.1935], ["P", 0.375, 0.625, 0.1935], ["P", 0.625, 0.375, 0.1935], ["P", 0.875, 0.125, 0.1935], ["P", 0.625, 0.875, 0.1935], ["P", 0.875, 0.625, 0.1935], ["Ga", 0.0, 0.25, 0.1548], ["Ga", 0.25, 0.0, 0.1548], ["Ga", 0.0, 0.75, 0.1548], ["Ga", 0.25, 0.5, 0.1548], ["Ga", 0.5, 0.25, 0.1548], ["Ga", 0.75, 0.0, 0.1548], ["Ga", 0.5, 0.75, 0.1548], ["Ga", 0.75, 0.5, 0.1548], ["P", 0.125, 0.125, 0.1161], ["P", 0.375, 0.375, 0.1161], ["P", 0.125, 0.625, 0.1161], ["P", 0.375, 0.875, 0.1161], ["P", 0.625, 0.125, 0.1161], ["P", 0.875, 0.375, 0.1161], ["P", 0.625, 0.625, 0.1161], ["P", 0.875, 0.875, 0.1161], ["Ga", 0.0024, 0.9982, 0.078], ["Ga", 0.2528, 0.2474, 0.0766], ["Ga", 0.9995, 0.5015, 0.0775], ["Ga", 0.2511, 0.7485, 0.0781], ["Ga", 0.497, 0.0006, 0.0758], ["Ga", 0.7482, 0.2523, 0.0771], ["Ga", 0.5026, 0.4976, 0.0766], ["Ga", 0.7492, 0.7496, 0.0771], ["P", 0.1238, 0.3724, 0.0385], ["P", 0.3737, 0.1264, 0.0359], ["P", 0.1258, 0.8732, 0.0409], ["P", 0.3817, 0.6304, 0.039], ["P", 0.6254, 0.3739, 0.0371], ["P", 0.8794, 0.1241, 0.0384], ["P", 0.6196, 0.8661, 0.0369], ["P", 0.8723, 0.6238, 0.0395], ["Ga", 0.9719, 0.2757, 0.0009], ["Ga", 0.2627, 0.9784, 0.0005], ["Ga", 0.9981, 0.7506, 0.0035], ["Ga", 0.2371, 0.5203, 0.0065], ["Ga", 0.5187, 0.2337, 0.9971], ["Ga", 0.7167, 0.028, 0.0086], ["Ga", 0.4763, 0.7676, 0.9936], ["Ga", 0.7674, 0.4848, 0.9992], ["O", 0.2578, 0.0958, 0.6453], ["O", 0.857, 0.5634, 0.7981], ["O", 0.4668, 0.4724, 0.4421], ["B", 0.724, 0.3966, 0.5033], ["O", 0.1297, 0.2322, 0.851], ["O", 0.1828, 0.8785, 0.6997], ["O", 0.1843, 0.2533, 0.491], ["B", 0.3955, 0.3609, 0.4374], ["O", 0.6053, 0.3554, 0.5056], ["B", 0.6212, 0.44, 0.8896], ["O", 0.0471, 0.466, 0.765], ["O", 0.1587, 0.6172, 0.4762], ["O", 0.7881, 0.3272, 0.6684], ["Ti", 0.9565, 0.4203, 0.5414], ["B", 0.6465, 0.5955, 0.672], ["B", 0.0553, 0.0686, 0.9493], ["O", 0.7895, 0.0468, 0.6966], ["O", 0.7402, 0.3955, 0.8899], ["B", 0.0402, 0.4102, 0.7302], ["O", 0.9914, 0.5704, 0.5575], ["O", 0.1512, 0.0106, 0.9625], ["B", 0.4179, 0.383, 0.8683], ["O", 0.448, 0.8398, 0.6987], ["B", 0.5646, 0.7948, 0.698], ["B", 0.1235, 0.3538, 0.4778], ["Ti", 0.4103, 0.4444, 0.5533], ["O", 0.8789, 0.3838, 0.9776], ["B", 0.105, 0.9737, 0.7047], ["B", 0.2447, 0.476, 0.8295], ["O", 0.6053, 0.0529, 0.7301], ["O", 0.3857, 0.2813, 0.4661], ["O", 0.9796, 0.8729, 0.835], ["O", 0.1364, 0.064, 0.7313], ["O", 0.3345, 0.0998, 0.4977], ["B", 0.2695, 0.0152, 0.5197], ["O", 0.5261, 0.4879, 0.5873], ["O", 0.0179, 0.3866, 0.4953], ["B", 0.1383, 0.2708, 0.9351], ["B", 0.2033, 0.3957, 0.6046], ["B", 0.7998, 0.1022, 0.5895], ["O", 0.5183, 0.6875, 0.9511], ["O", 0.2466, 0.5094, 0.9538], ["B", 0.6177, 0.0584, 0.5556], ["B", 0.8566, 0.4266, 0.8854], ["O", 0.7768, 0.3295, 0.8138], ["O", 0.032, 0.9361, 0.7728], ["Ti", 0.2987, 0.763, 0.7027], ["O", 0.2241, 0.817, 0.4404], ["B", 0.7421, 0.2776, 0.6353], ["B", 0.0646, 0.6729, 0.5646], ["O", 0.2389, 0.2781, 0.6117], ["Ti", 0.1042, 0.6126, 0.646], ["O", 0.2516, 0.255, 0.9492], ["B", 0.8626, 0.6121, 0.6948], ["O", 0.1291, 0.4515, 0.8454], ["B", 0.4875, 0.5378, 0.477], ["O", 0.5846, 0.5118, 0.6508], ["O", 0.7108, 0.0212, 0.5783], ["O", 0.1863, 0.9424, 0.504], ["B", 0.3592, 0.3088, 0.9348], ["O", 0.0435, 0.2009, 0.9528], ["O", 0.6344, 0.1662, 0.5358], ["B", 0.8045, 0.5386, 0.7627], ["B", 0.383, 0.1085, 0.6411], ["O", 0.1281, 0.4585, 0.6287], ["Ti", 0.0215, 0.5746, 0.8037], ["O", 0.8364, 0.6128, 0.7334], ["B", 0.9404, 0.8891, 0.9328], ["O", 0.9495, 0.1863, 0.6865], ["B", 0.1036, 0.0381, 0.7673], ["B", 0.8661, 0.7834, 0.4504], ["B", 0.1871, 0.17, 0.623], ["O", 0.2973, 0.0139, 0.5586], ["O", 0.44, 0.0669, 0.6092], ["O", 0.0165, 0.3028, 0.5739], ["O", 0.0007, 0.6679, 0.8581], ["O", 0.7709, 0.6051, 0.6685], ["O", 0.137, 0.1343, 0.407], ["O", 0.9151, 0.5234, 0.9009], ["O", 0.8353, 0.2924, 0.4273], ["O", 0.7661, 0.7185, 0.4655], ["O", 0.9629, 0.0137, 0.9292], ["B", 0.2808, 0.5678, 0.7643], ["O", 0.456, 0.1585, 0.6688], ["B", 0.1493, 0.5491, 0.4457], ["O", 0.7933, 0.3983, 0.5353], ["O", 0.4122, 0.5203, 0.5067], ["O", 0.9064, 0.5001, 0.4245], ["O", 0.3554, 0.4302, 0.8371], ["O", 0.2918, 0.678, 0.7478], ["O", 0.1441, 0.1078, 0.7971], ["B", 0.602, 0.6017, 0.942], ["O", 0.8567, 0.8294, 0.4143], ["O", 0.0418, 0.7285, 0.7873], ["O", 0.0749, 0.1305, 0.6113], ["B", 0.9094, 0.068, 0.6893], ["O", 0.9307, 0.3506, 0.8607], ["O", 0.4498, 0.2833, 0.5462], ["O", 0.0809, 0.6976, 0.6036], ["O", 0.1117, 0.6376, 0.9831], ["O", 0.7254, 0.4406, 0.7583], ["O", 0.691, 0.2227, 0.7628], ["O", 0.3698, 0.8799, 0.9782], ["O", 0.3115, 0.4599, 0.7469], ["Ti", 0.1293, 0.7915, 0.4856], ["O", 0.1039, 0.3487, 0.907], ["B", 0.8885, 0.2945, 0.6894], ["O", 0.9811, 0.6193, 0.6824], ["O", 0.5788, 0.5397, 0.9076], ["B", 0.1539, 0.5893, 0.949], ["B", 0.8385, 0.4096, 0.4403], ["B", 0.8847, 0.2933, 0.8275], ["B", 0.0951, 0.3409, 0.8683], ["B", 0.5924, 0.4471, 0.618], ["O", 0.994, 0.9755, 0.6871], ["O", 0.2533, 0.6558, 0.6671], ["B", 0.2999, 0.2092, 0.4843], ["O", 0.5092, 0.2485, 0.7281], ["O", 0.5769, 0.6698, 0.6946], ["O", 0.6463, 0.64, 0.4128], ["O", 0.6225, 0.1274, 0.4079], ["O", 0.1325, 0.5955, 0.4082], ["B", 0.2652, 0.3893, 0.7182], ["O", 0.4601, 0.3177, 0.9558], ["O", 0.763, 0.4456, 0.47], ["B", 0.0179, 0.8456, 0.7986], ["O", 0.9591, 0.2128, 0.809], ["O", 0.114, 0.7412, 0.5378], ["O", 0.9181, 0.8372, 0.9665], ["O", 0.2596, 0.4546, 0.5745], ["B", 0.7282, 0.3317, 0.7776], ["O", 0.6303, 0.1243, 0.979], ["O", 0.6562, 0.3392, 0.6143], ["O", 0.1056, 0.6245, 0.9147], ["O", 0.5773, 0.6233, 0.4773], ["O", 0.3496, 0.3413, 0.8972], ["B", 0.4119, 0.0253, 0.5732], ["O", 0.1638, 0.4209, 0.4471], ["O", 0.2334, 0.5653, 0.8017], ["B", 0.6671, 0.6579, 0.4521], ["O", 0.5423, 0.3772, 0.8663], ["B", 0.0006, 0.1846, 0.5849], ["O", 0.9284, 0.378, 0.7159], ["B", 0.078, 0.1831, 0.8196], ["B", 0.0077, 0.6015, 0.8933], ["B", 0.6871, 0.9879, 0.7088], ["O", 0.667, 0.8675, 0.6998], ["B", 0.971, 0.793, 0.8644], ["O", 0.3612, 0.3459, 0.4014], ["B", 0.4317, 0.2387, 0.6977], ["O", 0.7855, 0.169, 0.6225], ["O", 0.7036, 0.5766, 0.9622], ["B", 0.562, 0.2645, 0.5295], ["O", 0.9062, 0.1143, 0.5704], ["O", 0.3333, 0.3147, 0.6957], ["B", 0.6033, 0.175, 0.7394], ["O", 0.1425, 0.3872, 0.7095], ["O", 0.5116, 0.9936, 0.5515], ["O", 0.9342, 0.8188, 0.8998], ["O", 0.968, 0.8034, 0.4713]]}, "definitions": "The barrier for holes is the channel's valence edge less the insulator's, and that for electrons is the insulator's conduction edge less the channel's. By our own rule, the glass's valence edge passes over one filled level for every 20 anions, which in oxides usually puts it 0.2 to 0.7 eV under the highest, and with nitrogen can put it further. Its conduction edge passes over up to as many empty levels that are spread over fewer than ten atoms.", "run_times": ["r²SCAN and HSE06 on the channel's crystal in our DFT code (8 atoms): 15 s on 16 vCPUs (AMD EPYC).", "melt, quench and vibrations of the glass with PET-MAD, 6 runs (130 atoms): 2,050 to 2,421 s each on 4 vCPUs (Intel Xeon).", "r²SCAN relaxation of the glass in our DFT code, 6 runs (130 atoms): 234 to 874 s each on 16 vCPUs (AMD EPYC).", "levels of the glass in our DFT code, once with HSE06 and twice with dielectric-dependent PBE0, 6 runs (130 atoms): 256 to 439 s each on 16 vCPUs (AMD EPYC).", "melt and quench of the insulator on the channel with PET-MAD, 10 runs (248 atoms): 749 to 1,585 s each on 16 vCPUs (AMD EPYC, Intel Xeon).", "r²SCAN relaxation of the stack in our DFT code, 10 runs (248 atoms): 198 to 351 s each on 16 vCPUs (AMD EPYC, Intel Xeon)."]}